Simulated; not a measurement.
{"material": "amorphous C₃₈Si₃₂H₃₀ at 2.002 g/cm³", "family": "covalent amorphous films", "design": {"base": "C", "second": "H", "second_percent": 30, "third": "Si", "third_percent": 32, "fourth": null, "fourth_percent": 0, "packing": 85}, "nominal_atomic_percent": {"C": 38.0, "H": 30.0, "Si": 32.0}, "method": "One cell of this glass, which learned potentials quenched from the melt and DFT then relaxed. One cell's values scatter about the glass's. Springs hindered gas molecules from forming while it was hot, and where there is Si they also hinder any O from bonding to C or H. The density is an input. So fast a quench leaves far more dangling bonds than a real film has, and the composition may really crystallise or unmix. VASP then calculated the cells in r²SCAN+rVV10 at one k-point, without spin. A cell counts as relaxed if no force is over 0.15 eV/Å. A learned potential proposes how the ions follow a strain or a field, and directions in which it slides are pinned. That can leave one cell's modulus a fifth too high. The moduli are Voigt's averages, an upper bound. Neighbours are counted within 0.4 Å of the sum of their covalent radii but not across four-membered rings, and their means are over the atoms other than hydrogen. The mean bond length averages each kind of bond's median, and leaves out bonds to hydrogen. The formation energy is from the elements' crystals and molecules, whose runs had their own cutoff and k-meshes, with no correction. The electrons' responses are plain r²SCAN's. The spectrum is of independent electrons on a finer mesh, with the empty bands raised by HSE06's shift. The index is at 633 nm, from ε∞ in a finite field, with that spectrum's dispersion. A defect's absorption can pull a cell's index below √ε∞.", "check_against_measurements": {"summary": "Against measurements on deposited films, at their measured densities, this method's mean error, and its root-mean-square error in a change, were: Young's modulus 15% high and 31% (9 cases, and 4 with no value); index 31% high and 76% (10 cases, and 7 with no value); dielectric constant κ 4% low and 23% (13 cases, and 1 with no value). Over amorphous materials of all sorts, they were 1% high and 2% for 50 bond lengths, and 1% high and 13% for 53 coordination numbers. The index did no better than predicting no change. No formation energy or thermal conductivity was compared.", "properties": {"Young's modulus": {"bar": "missed, with an error in a change of 31%, against a bar of 22% and 143% for predicting no change", "least_change_taken_as_resolved": "37%"}, "dielectric constant κ": {"bar": "missed, with an error in a change of 23%, against a bar of 15% and 40% for predicting no change", "least_change_taken_as_resolved": "27%"}, "mean bond length": {"bar": "missed, with an error in a change of 2.7% among films, against a bar of 2% and 22% for predicting no change", "least_change_taken_as_resolved": "4%"}, "mean coordination number": {"bar": "missed, with an error in a change of 13% (15% among films), against a bar of 10% and 69% for predicting no change", "least_change_taken_as_resolved": "17%"}}, "failed": {"refractive index": "an error in a change of 76%, against a bar of 3.5% and 18% for predicting no change"}}, "atoms_in_the_cell": {"C": 49, "H": 38, "Si": 41}, "density_g_per_cm3": 2.002, "youngs_modulus_gpa": 120.293, "mean_coordination": 3.956, "mean_bond_length_angstrom": 1.901, "formation_energy_ev_per_atom": 0.066, "pressure_gpa": -4.652, "bulk_modulus_gpa": 57.45, "shear_modulus_gpa": 52.255, "failures": [], "structure_from_the_learned_potential": {"cubic_cell_side_angstrom": 11.383, "positions_angstrom": {"C": [[5.063, 4.648, 7.22], [7.095, 10.636, 1.001], [4.015, 10.021, 1.637], [2.059, 6.06, 8.516], [7.411, 1.804, 10.714], [2.422, 9.286, 4.334], [1.735, 11.298, 11.303], [1.543, 0.054, 6.085], [0.663, 10.977, 2.803], [3.876, 9.846, 7.012], [2.347, 0.841, 8.938], [5.204, 8.757, 3.919], [4.335, 0.524, 4.228], [8.888, 2.056, 4.821], [1.119, 8.508, 1.472], [8.326, 8.703, 3.308], [10.188, 9.699, 0.637], [7.821, 4.182, 8.66], [7.121, 10.909, 5.169], [7.397, 4.88, 4.294], [9.892, 6.632, 1.64], [8.669, 5.672, 4.574], [10.87, 8.206, 4.082], [4.778, 7.434, 8.325], [10.959, 7.753, 10.12], [6.813, 1.843, 2.839], [10.079, 10.454, 5.961], [10.348, 3.218, 9.764], [5.082, 2.234, 8.83], [2.679, 5.789, 5.855], [10.916, 5.313, 7.103], [8.614, 3.866, 7.351], [11.232, 1.88, 7.31], [2.951, 2.534, 6.387], [8.498, 0.853, 7.818], [0.964, 8.256, 7.089], [11.052, 10.45, 8.887], [4.787, 1.381, 0.558], [10.438, 1.807, 4.525], [4.81, 10.514, 9.956], [4.355, 11.336, 6.944], [4.523, 3.778, 4.215], [6.174, 2.294, 6.105], [5.473, 4.293, 10.53], [4.09, 2.241, 1.64], [2.374, 8.975, 9.605], [8.075, 10.042, 9.772], [9.242, 11.156, 3.073], [10.9, 1.805, 10.109]], "H": [[1.944, 2.823, 11.028], [1.794, 5.188, 9.118], [7.141, 8.231, 5.651], [4.553, 9.202, 6.44], [1.728, 3.772, 4.232], [2.584, 8.786, 10.662], [3.598, 9.046, 1.38], [2.05, 8.003, 1.231], [10.476, 5.706, 1.696], [8.363, 4.296, 11.358], [10.654, 5.863, 8.029], [7.949, 5.256, 8.888], [5.262, 8.149, 3.014], [5.703, 7.591, 7.761], [9.031, 3.577, 2.48], [8.483, 6.528, 7.133], [4.522, 4.539, 3.423], [10.315, 6.905, 9.853], [11.011, 2.736, 4.578], [4.085, 3.303, 1.377], [9.698, 8.403, 7.663], [10.461, 1.446, 11.048], [4.418, 4.574, 10.6], [5.107, 9.888, 1.599], [7.859, 9.55, 7.228], [2.878, 6.45, 5.001], [6.22, 8.388, 11.006], [3.036, 1.972, 1.76], [6.075, 4.931, 11.171], [10.836, 4.005, 10.355], [6.808, 5.336, 3.489], [1.639, 0.052, 2.981], [4.767, 8.108, 4.679], [10.752, 1.772, 1.766], [7.87, 9.62, 8.784], [5.07, 6.902, 9.241], [11.193, 7.957, 5.096], [8.998, 6.388, 1.058]], "Si": [[7.826, 0.496, 9.468], [4.617, 2.814, 7.182], [3.16, 0.802, 5.631], [10.926, 7.926, 0.685], [1.425, 1.554, 10.451], [1.669, 1.514, 7.38], [6.684, 0.991, 1.098], [4.3, 0.573, 8.719], [4.019, 9.117, 8.76], [2.154, 9.561, 6.12], [0.642, 10.314, 1.084], [3.733, 6.02, 7.49], [9.71, 9.687, 4.225], [5.63, 0.492, 5.658], [11.165, 0.652, 5.816], [8.351, 10.773, 6.589], [6.525, 9.843, 10.854], [9.96, 9.51, 10.176], [7.909, 0.689, 3.926], [3.902, 10.08, 3.538], [10.466, 3.558, 7.823], [1.493, 10.617, 9.546], [9.387, 7.122, 3.431], [5.928, 4.102, 5.445], [8.621, 10.018, 1.78], [3.766, 11.162, 0.184], [5.546, 2.399, 10.57], [8.055, 3.212, 3.529], [10.418, 0.799, 8.575], [4.936, 2.075, 3.306], [6.931, 9.101, 4.461], [5.971, 4.063, 8.735], [10.816, 9.314, 7.32], [0.976, 9.038, 3.298], [8.495, 3.34, 10.235], [10.692, 0.838, 2.93], [8.047, 2.3, 6.561], [2.87, 3.977, 5.169], [1.231, 7.711, 8.975], [1.148, 6.273, 6.86], [9.151, 5.446, 6.339]]}}, "structure_relaxed_by_dft": {"cubic_cell_side_angstrom": 11.383, "positions_angstrom": {"C": [[5.087, 4.659, 7.187], [7.087, 10.621, 1.015], [4.02, 10.025, 1.641], [2.061, 6.04, 8.494], [7.404, 1.813, 10.738], [2.414, 9.283, 4.341], [1.743, 11.281, 11.312], [1.547, 0.051, 6.087], [0.664, 10.97, 2.807], [3.88, 9.844, 7.01], [2.356, 0.851, 8.957], [5.19, 8.754, 3.93], [4.338, 0.521, 4.22], [8.88, 2.061, 4.828], [1.126, 8.489, 1.475], [8.312, 8.717, 3.307], [10.185, 9.686, 0.649], [7.82, 4.203, 8.69], [7.117, 10.9, 5.169], [7.389, 4.913, 4.266], [9.857, 6.637, 1.612], [8.626, 5.686, 4.569], [10.857, 8.2, 4.079], [4.773, 7.43, 8.322], [10.957, 7.742, 10.111], [6.81, 1.839, 2.83], [10.074, 10.444, 5.971], [10.348, 3.207, 9.766], [5.038, 2.272, 8.845], [2.685, 5.787, 5.826], [10.918, 5.281, 7.062], [8.6, 3.867, 7.368], [11.229, 1.862, 7.315], [2.951, 2.541, 6.389], [8.47, 0.856, 7.823], [0.969, 8.236, 7.087], [11.063, 10.433, 8.885], [4.784, 1.377, 0.552], [10.438, 1.814, 4.526], [4.824, 10.512, 9.951], [4.355, 11.345, 6.948], [4.526, 3.774, 4.2], [6.168, 2.293, 6.094], [5.474, 4.324, 10.533], [4.064, 2.233, 1.636], [2.381, 8.967, 9.602], [8.1, 10.049, 9.789], [9.25, 11.164, 3.077], [10.886, 1.789, 10.121]], "H": [[1.91, 2.825, 11.054], [1.813, 5.156, 9.091], [7.17, 8.216, 5.651], [4.573, 9.203, 6.445], [1.736, 3.768, 4.198], [2.583, 8.794, 10.667], [3.654, 9.023, 1.39], [2.064, 7.983, 1.255], [10.4, 5.682, 1.635], [8.371, 4.28, 0.023], [10.652, 5.83, 7.999], [7.963, 5.277, 8.935], [5.25, 8.148, 3.017], [5.733, 7.572, 7.805], [9.032, 3.587, 2.482], [8.48, 6.573, 7.052], [4.508, 4.532, 3.399], [10.32, 6.88, 9.855], [11.021, 2.74, 4.606], [4.016, 3.295, 1.357], [9.695, 8.379, 7.673], [10.434, 1.424, 11.058], [4.418, 4.607, 10.625], [5.124, 9.934, 1.616], [7.835, 9.544, 7.236], [2.864, 6.429, 4.949], [6.205, 8.373, 10.988], [3.014, 1.929, 1.767], [6.097, 4.96, 11.167], [10.845, 4.0, 10.349], [6.811, 5.343, 3.429], [1.659, 0.034, 2.938], [4.756, 8.1, 4.693], [10.774, 1.777, 1.742], [7.921, 9.655, 8.781], [5.002, 6.861, 9.24], [11.192, 7.943, 5.09], [8.944, 6.455, 1.026]], "Si": [[7.836, 0.505, 9.493], [4.623, 2.823, 7.182], [3.166, 0.804, 5.634], [10.933, 7.915, 0.677], [1.417, 1.543, 10.469], [1.675, 1.496, 7.386], [6.686, 0.991, 1.081], [4.282, 0.572, 8.724], [4.03, 9.118, 8.762], [2.154, 9.561, 6.151], [0.637, 10.301, 1.079], [3.743, 6.027, 7.46], [9.715, 9.702, 4.232], [5.63, 0.489, 5.649], [11.16, 0.65, 5.815], [8.344, 10.772, 6.599], [6.521, 9.83, 10.842], [9.972, 9.506, 10.18], [7.903, 0.678, 3.933], [3.905, 10.095, 3.537], [10.46, 3.53, 7.824], [1.508, 10.61, 9.555], [9.382, 7.16, 3.392], [5.918, 4.096, 5.43], [8.63, 10.021, 1.785], [3.773, 11.152, 0.173], [5.535, 2.422, 10.574], [8.048, 3.177, 3.514], [10.431, 0.777, 8.593], [4.924, 2.075, 3.294], [6.926, 9.103, 4.47], [5.968, 4.093, 8.733], [10.814, 9.297, 7.321], [0.96, 9.033, 3.291], [8.49, 3.348, 10.254], [10.701, 0.856, 2.923], [8.031, 2.298, 6.565], [2.868, 3.971, 5.153], [1.241, 7.695, 8.978], [1.153, 6.259, 6.835], [9.139, 5.415, 6.367]]}}, "run_times": ["melt and quenches on learned NEPs in LAMMPS, and an anneal on PET-MAD-S 1.6, 6 runs (126 to 128 atoms): 6,171 to 7,157 s each on 4 vCPUs (AMD EPYC).", "r²SCAN+rVV10 relaxation in VASP, 6 runs (126 to 128 atoms): 416 to 8,361 s each on 16 vCPUs (AMD EPYC, Intel Xeon).", "r²SCAN response to a field in VASP, with no result, 3 runs: 87 to 117 s each on 16 vCPUs (AMD EPYC).", "r²SCAN+rVV10 elastic constants in VASP, 6 runs (126 to 128 atoms): 945 to 1,803 s each on 16 vCPUs (AMD EPYC, Intel Xeon).", "HSE06 levels in VASP, 4 runs (126 to 127 atoms): 116 to 2,087 s each on 16 vCPUs (AMD EPYC).", "r²SCAN optical spectrum in VASP, 4 runs (126 to 127 atoms): 496 to 953 s each on 16 vCPUs (AMD EPYC, Intel Xeon).", "r²SCAN response to a field in VASP (127 atoms): 1,743 s on 16 vCPUs (AMD EPYC).", "r²SCAN response to a field in VASP (again, by damped steps, as the Born charges had missed their sum rule) (127 atoms): 4,409 s on 16 vCPUs (AMD EPYC).", "r²SCAN+rVV10 force constants in VASP (127 atoms): 966 s on 16 vCPUs (AMD EPYC)."]}